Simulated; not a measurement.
{"formula": "Sc2MnAl3", "space_group": "P6_3/mmc", "property": "orbital make-up of the electronic states", "method": {"name": "r²SCAN, with Löwdin's projections of the states", "program": "our DFT code", "known_error": "In our tests on 61 crystals, our DFT code and VASP agreed within 0.05 eV on a centre and 1 point on a share nine times in ten, but another choice of orbitals often changes a share by 10 to 60% of itself, and typically moves a centre by 0.1 eV, or by 0.3 for an early metal's d and 0.7 for a metal's p."}, "notes": ["Our DFT code projects the states on free atoms' orbitals, made orthogonal by Löwdin's method, and our own script averages over energy, so counts and shares are approximate.", "A shell's centre is the mean energy of the middle 80% of its filled states, over all its element's atoms, and its marks are the means around their 10% and 90% points. Its count includes its share of the bonds, so a formally empty shell has one too.", "Energies are from the Fermi level, and states are counted down to −12 eV, or −17 for Sc 3d and Al 3p. A shell may have gaps between its marks, so its centre is a mean and needn't be a level. Weight in a distant band can pull a mark far out, and the centre too.", "Densities of states are of both spins, and are converged to about 5%, except beside narrow peaks and in dips. Those at the Fermi level are averaged over about 0.1 eV, so beside a steep edge they take in its tail.", "The rest of the states lies in shells that aren't named, such as most elements' outer s, or in no orbital, as between the atoms. Most metals' empty p shells aren't projected on, so their neighbours' counts and shares take in part of that weight.", "The d shell of Sc is wide enough to take in part of the neighbours' states, so its weight in the filled states and at the Fermi level can be too high.", "The remaining notes are on the crystal's structure and ground state.", "r²SCAN can give a metal moments that are too large, or that the real one lacks, and can choose the wrong order."], "values": {"filled_shells": {"Sc 3d": {"electrons_per_atom": 1.9, "centre_eV": -1.59, "lower_mark_eV": -4.5, "upper_mark_eV": -0.2}, "Mn 3d": {"electrons_per_atom": 5.6, "centre_eV": -2.97, "lower_mark_eV": -4.0, "upper_mark_eV": -1.0}, "Al 3p": {"electrons_per_atom": 2.6, "centre_eV": -3.14, "lower_mark_eV": -6.8, "upper_mark_eV": -0.9}}, "states_at_the_fermi_level_per_eV_per_atom": 0.55, "mean_states_per_eV_per_atom_in_ranges_from_the_fermi_level": {"−1.5 to 0 eV": 0.61, "−0.3 to 0 eV": 0.53, "0 to 0.3 eV": 0.62, "0 to 1.5 eV": 0.82}, "shares_at_the_fermi_level_percent": {"Sc 3d": 48, "Mn 3d": 22, "Al 3p": 16, "the rest": 14}, "states_at_the_fermi_level_per_eV_per_atom_of_its_element": {"Sc 3d": 0.81, "Mn 3d": 0.72, "Al 3p": 0.18}}, "structure": {"cell": {"a": 5.385, "c": 8.474}, "sites": [["Sc", "4f", "1/3", "2/3", 0.0581], ["Mn", "2a", 0, 0, 0], ["Al", "6h", 0.8311, 0.6622, 0.25]], "relaxed_in": "r²SCAN", "starting_structure": "a calculated one from the Alexandria database"}, "ground_state": {"method": "r²SCAN", "program": "our DFT code", "energy_above_hull_meV_per_atom": 0, "magnetic_order": "ferromagnetic"}, "notes_on_the_results": {"notes": ["Within 1.5 eV of the Fermi level the density of states, per eV and atom and averaged over about 0.1 eV, is highest (1.03) at +0.60 eV. Within 1.5 eV of the Fermi level it is lowest (0.44) at −0.50 eV."]}, "run_times": {"this_property": ["Our DFT code, r²SCAN single point with density of states (12 atoms, 320 k-points, 1,568-point k-mesh for the density of states, spin-polarised): 19 s on 16 vCPUs (AMD EPYC)."]}}